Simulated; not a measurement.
{"formula": "Nb12ZnIn3", "space_group": "Pmmm", "property": "plasma frequency and Fermi velocity", "method": {"name": "r²SCAN", "program": "The DFT code and BoltzTraP2 26.3.1", "known_error": "In our tests on 28 metals, its plasma frequencies missed the measured ones by 13% in the median and were mostly too high, most of all in the magnets Fe and FeSn, at 1.7 and 2.6 times the measured."}, "notes": ["BoltzTraP2 interpolated the bands from 6084 irreducible k-points. The sums over the Fermi surface are at 300 K, without spin–orbit coupling. The plasma frequency is Drude's, unscreened. All electrons are taken to have one mean free path λ, which isn't calculated. Correlations that make electrons heavier are left out."], "values": {"plasma_frequency_eV": 3.11, "rms_fermi_velocity_1e5_m_per_s": 2.21, "resistivity_times_mean_free_path_1e-16_ohm_m2": 12.5, "lowest_plasma_frequency_eV": 2.94, "highest_plasma_frequency_eV": 3.2, "resistivity_times_mean_free_path_along_best_axis_1e-16_ohm_m2": 11.9, "resistivity_times_mean_free_path_along_worst_axis_1e-16_ohm_m2": 13.4}, "structure": {"cell": {"a": 5.267, "b": 5.269, "c": 10.546}, "sites": [["Nb", "2i", 0.2602, 0, 0], ["Nb", "2j", 0.2447, 0, 0.5], ["Nb", "2r", 0, 0.5, 0.1195], ["Nb", "2r", 0, 0.5, 0.3717], ["Nb", "4v", 0.5, 0.253, 0.2422], ["Zn", "1f", 0.5, 0.5, 0], ["In", "1h", 0.5, 0.5, 0.5], ["In", "2q", 0, 0, 0.2495]], "relaxed_in": "r²SCAN", "starting_structure": "a calculated one from the Alexandria database"}, "ground_state": {"method": "r²SCAN", "program": "dft", "energy_above_hull_meV_per_atom": 49, "magnetic_order": "none"}, "notes_on_the_results": {"notes": ["The plasma frequency is 3.20 eV along a, 3.18 along b and 2.94 along c, with a root mean square of 3.11. On their own k-mesh, these sums have 1.38 states per eV and atom at the Fermi level.", "The resistivity times λ is 11.9 × 10⁻¹⁶ Ω m² along b, 12.3 along a and 13.4 along c, with a harmonic mean of 12.5."]}, "run_times": {"this_property": ["r²SCAN single point with band energies, 18 runs (16 atoms, 168 k-points): from 14 s (bands at 60 k-points) to 93 s (bands at 733 k-points) on 16 vCPUs, summing to 13 min.", "BoltzTraP2, band interpolation and Boltzmann transport, 5 runs (16 atoms, 13 bands): from 3 s (60 irreducible k-points) to 31 s (2,197 irreducible k-points) on 4 vCPUs (AMD EPYC), summing to 47 s.", "BoltzTraP2, band interpolation and Boltzmann transport (16 atoms, 13 bands, 6,084 irreducible k-points): 2.5 min on 32 vCPUs (AMD EPYC).", "Together these used 4.9 vCPU-hours."]}}